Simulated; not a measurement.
{"formula": "ScAuAl", "space_group": "Pnma", "property": "Mössbauer parameters", "of": {"nucleus": "197Au"}, "method": {"name": "r²SCAN", "program": "our DFT code", "known_error": "Those of linear gold(I) were 11 to 38% too small, and those of square-planar gold(III) up to 1.9 mm/s off, most of all where the measured one is near zero."}, "notes": ["Spin–orbit coupling is left out, which can move the gradients at and beside Au. In our tests it moved some heavy elements' by next to nothing, and Bi's in Bi₂Se₃ by over half.", "The line was fitted to shifts from −1.47 to +2.45 mm/s, so one outside that range may be further off."], "structure": {"cell": {"a": 6.746, "b": 4.322, "c": 7.599}, "sites": [["Sc", "4c", 0.0077, 0.25, 0.2025], ["Au", "4c", 0.2791, 0.25, 0.9062], ["Al", "4c", 0.1788, 0.25, 0.5794]], "relaxed_in": "r²SCAN", "starting_structure": "a calculated one from the Open Quantum Materials Database"}, "values": {"sites": {"Au": {"isomer_shift_mm_per_s": null, "quadrupole_splitting_mm_per_s": 1.7, "Vzz_1e21_V_per_m2": 15.8, "asymmetry": 0.29, "Vzz_axis": "towards a neighbouring Al"}}}, "ground_state": {"method": "r²SCAN", "program": "our DFT code", "energy_above_hull_meV_per_atom": null, "magnetic_order": "none"}, "repeats": [{"of": "a Mössbauer calculation", "report": ["Where the record gives no value, any figure that this repeat has for it isn't a value either.", "Mössbauer parameters of ¹⁹⁷Au, by VASP in r²SCAN, for the crystal at rest and without moments. Every atom is held where it was in our DFT code's calculation of the quadrupole splitting.", "Au: quadrupole splitting +1.90 mm/s, from Vzz = +17.7 towards a neighbouring Al and η = 0.27.", "The isomer shift isn't repeated, since VASP gives no density at a nucleus.", "Vzz is in 10²¹ V/m², and the splitting is for Q = +547 mb.", "Spin–orbit coupling is left out, which can move the gradients at and beside Au.", "The number of sites follows from the structure, which the repeat holds, so it isn't checked.", "In our repeats of about 150 crystals, VASP's gradients of over 10²¹ V/m² at Os to Hg differed in size from those of our DFT code by a median 19%, and were the larger four times in five."]}], "notes_on_the_results": {"notes": ["The parameters are for atoms at rest. Velocities are for the γ ray of 77.3 keV. The splitting has the sign of eQVzz, for the ground level's tabulated quadrupole moment Q of +547 mb (Stone, IAEA, INDC(NDS)-0833, 2021).", "At Au the isomer shift comes out as +5.44 mm/s.", "By Löwdin's projections in our DFT code, Au's d orbitals hold 9.52 electrons, and dxy + dx²−y² − (dxz + dyz)/2 − dz² is −0.03, with z along the axis of Vzz. These counts move charge from anions to cations, so they compare only between sites with like neighbours, and to about 0.03 electron. A positive imbalance makes Vzz more positive, but uneven p orbitals, which aren't counted, often outweigh it.", "The isomer shift is against a source in Pt, from the density at the nucleus by a straight line that is fitted to the measured shifts of 12 sites. It misses those by nearly a fifth of their range, so the shift isn't given as a value.", "The remaining notes are on the crystal's structure and ground state.", "We don't give the energy above the hull, which is in doubt."]}, "run_times": {"this_property": ["Our DFT code, r²SCAN single point with electric field gradients (12 atoms, 840 k-points): 1.7 min on 4 vCPUs (Intel Xeon).", "Our DFT code, r²SCAN single point with electric field gradients on a coarser k-mesh as a check (12 atoms, 400 k-points): 49 s on 4 vCPUs (Intel Xeon).", "Our DFT code, r²SCAN single point (12 atoms, 400 k-points): 53 s on 4 vCPUs (Intel Xeon).", "Together these used 14 vCPU-minutes."]}}